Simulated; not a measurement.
{"formula": "CsKSeO3", "space_group": "P-3m1", "property": "electric field gradients and quadrupole couplings", "method": {"name": "r²SCAN", "program": "dft", "known_error": "In our tests on 74 crystals, 83 quadrupole couplings of various elements lay typically 10% from the measured ones, and within 25% four times in five, though small ones can be far off."}, "notes": ["The gradients are for atoms at rest. Vzz is the tensor's principal value of largest size. A coupling is the size of eQVzz/h, for the isotope's tabulated quadrupole moment Q (Stone, IAEA, INDC(NDS)-0833, 2021). A site's number counts its element's sites in the structure's order.", "The remaining notes are on the crystal's structure and ground state.", "The gap in r²SCAN is typically 20 to 30% too narrow, by our tests."], "structure": {"cell": {"a": 6.283, "c": 7.406}, "sites": [["Cs", "2d", "1/3", "2/3", 0.1548], ["K", "1a", 0, 0, 0], ["K", "1b", 0, 0, 0.5], ["Se", "2d", "1/3", "2/3", 0.6659], ["O", "6i", 0.1914, 0.8086, 0.762]], "relaxed_in": "r²SCAN", "starting_structure": "a calculated one, made by putting other elements into a structure from the Materials Project or the Crystallography Open Database and relaxing it with the learned potential PET-OMat"}, "values": {"sites": {"Cs": {"Vzz_1e21_V_per_m2": 3.82, "asymmetry": 0.0, "isotope": "133Cs", "quadrupole_coupling_size_MHz": 0.317, "highest_NQR_line_MHz": 0.068}, "K1": {"Vzz_1e21_V_per_m2": -1.18, "asymmetry": 0.0, "Vzz_axis": "along c", "isotope": "39K", "quadrupole_coupling_size_MHz": 1.72, "highest_NQR_line_MHz": 0.86}, "K2": {"Vzz_1e21_V_per_m2": -1.56, "asymmetry": 0.0, "Vzz_axis": "along c", "isotope": "39K", "quadrupole_coupling_size_MHz": 2.28, "highest_NQR_line_MHz": 1.14}, "Se": {"Vzz_1e21_V_per_m2": -32.8, "asymmetry": 0.0}, "O": {"Vzz_1e21_V_per_m2": 13.5, "asymmetry": 0.05, "isotope": "17O", "quadrupole_coupling_size_MHz": 8.38, "highest_NQR_line_MHz": 2.51}}}, "ground_state": {"method": "r²SCAN", "program": "dft", "energy_above_hull_meV_per_atom": 0, "magnetic_order": "none"}, "run_times": {"this_property": ["r²SCAN single point with electric field gradients (12 atoms, 144 k-points): 14 s on 4 vCPUs (Intel Xeon)."]}}